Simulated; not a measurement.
{"material": "amorphous Al₀.₆Nd₀.₄O₁.₀₉N₀.₂₇ on GaN", "family": "amorphous insulators on GaN and silicon carbide", "design": {"channel": "GaN", "host": "Al", "guest": "Nd", "share": 0.4, "nitrogen": 0.2}, "what": "one periodic stack of amorphous Al₀.₆Nd₀.₄O₁.₀₉N₀.₂₇ and GaN(0001), with two interfaces", "formula": "Al30Ga120Nd20H18N136O60", "method": "Quenched from the melt with the learned potential PET-MAD, and partly relaxed in r²SCAN (our DFT code) with the channel's inner planes held. The barriers use this stack's line-up, HSE06 edges for the channel, and dielectric-dependent PBE0 edges for the vibrating glass. The channel is two mirrored halves, whose backs are capped with hydrogen and face each other across a gap.", "check_against_measurements": {"summary": "Barriers for holes were compared with 18 photoemission values from three groups, mostly of simple oxides on GaN. A change of insulator within one group's values was 0.63 eV off, against 1.03 eV for predicting no change, but among the metal oxides alone it was hardly better than predicting no change. Barriers for electrons failed the same check (1.6 eV off, no better than no change), and oxynitrides, the interface's own dipole and the other properties are unchecked.", "properties": {"barrier for holes": {"bar": "missed, with an error in a change of 0.63 eV, where 0.5 was allowed and predicting no change gives 1.03", "least_change_taken_as_resolved": "0.65 eV"}}, "failed": {"barrier for electrons": "an error in a change of 1.63 eV, against a bar of 0.50 and 1.60 for predicting no change"}}, "known_limit": "Against 12 measured cases on GaN and SiC, ten of this method's conduction edges were within about 0.8 eV, as often high as low. MgO's was about 3 eV too low, and that of an oxide of Al and Ti 1.5 eV too high. So a change in the barrier for electrons between insulators was no better than predicting none. Where our DFT code holds a lanthanide's 4f shell in the core, it uses pslibrary's PAW files with an added f projector. That projector was set by agreement with VASP, so a repeat in VASP isn't wholly independent.", "caveats": ["The learned potential treated Nd as La. DFT has Nd with its 4f shell in the core, so the edges leave out any 4f levels.", "By our own rule, a cell is partly crystallised if its cations' strongest Bragg peak is over half a perfect crystal's. Glassy ones have 0.15 to 0.4 of it, and some lie between.", "The hybrid's gaps of these glasses can miss those of real films by about 2 eV either way. Silica's is 9.9 eV against a measured 8.9 (Afanas'ev and Stesmans, 2000), and MgO's barriers on GaN are 2.3 eV for holes and 0.1 for electrons, against a measured 1.2 and 2.8 (Supardan and colleagues, 2019)."], "against_photoemission": "This very pair wasn't compared. In the check's Al₂O₃ on GaN, the insulator's conduction edge over the channel's valence edge is 0.13 eV above the median of 3 series of measurements (whose values span 0.8 eV), and the barrier for holes is within 0.1 eV of the median of 2 series of measurements (whose values span 0.8 eV). In the check's Al₀.₆₄Ti₀.₃₆O₁.₆₈ on GaN, the insulator's conduction edge over the channel's valence edge is 1.55 eV above one group's measured value, and the barrier for holes is 0.66 eV above one group's measured value. Nitrogen moves the valence edge, and this design may miss by another amount.", "quench_ps": 13.8, "partly_crystallised": false, "strongest_bragg_peak_of_the_cations": 0.229, "barriers_ev": {"electrons": 1.962, "holes": -0.357}, "r2scan_gap_at_one_k_point_ev": 0.889, "largest_force_left_ev_angstrom": 0.08, "structure_from_learned_potential": {"lattice_angstrom": [[9.567, 5.524, 0.0], [-9.567, 5.524, 0.0], [0.0, 0.0, 47.521]], "sites_fractional": [["Ga", 0.0024, 0.4934, 0.5862], ["Ga", 0.166, 0.8255, 0.5885], ["Ga", 0.0046, 0.9958, 0.5907], ["Ga", 0.1724, 0.3302, 0.5874], ["Ga", 0.3294, 0.6623, 0.5952], ["Ga", 0.3366, 0.1633, 0.5883], ["Ga", 0.5076, 0.503, 0.593], ["Ga", 0.6683, 0.8317, 0.5925], ["Ga", 0.5046, 0.0007, 0.5939], ["Ga", 0.6722, 0.3312, 0.5917], ["Ga", 0.8368, 0.663, 0.5857], ["Ga", 0.8384, 0.1639, 0.5874], ["N", 0.1708, 0.6625, 0.5756], ["N", 0.3363, 0.9949, 0.5776], ["N", 0.1692, 0.1606, 0.5762], ["N", 0.3409, 0.5023, 0.5785], ["N", 0.5002, 0.8308, 0.5799], ["N", 0.5049, 0.3345, 0.5784], ["N", 0.6689, 0.667, 0.5771], ["N", 0.8365, 0.9945, 0.5779], ["N", 0.6698, 0.1646, 0.5769], ["N", 0.833, 0.4943, 0.5752], ["N", 0.0024, 0.832, 0.5756], ["N", 0.0041, 0.3267, 0.5743], ["Ga", 0.1685, 0.6665, 0.5352], ["Ga", 0.3345, 0.999, 0.536], ["Ga", 0.1666, 0.1654, 0.5351], ["Ga", 0.3355, 0.5022, 0.5366], ["Ga", 0.4993, 0.8329, 0.5375], ["Ga", 0.5015, 0.3348, 0.5363], ["Ga", 0.6656, 0.6668, 0.5358], ["Ga", 0.8334, 0.9982, 0.5359], ["Ga", 0.6661, 0.1662, 0.5359], ["Ga", 0.8325, 0.4982, 0.5346], ["Ga", 0.001, 0.834, 0.5348], ["Ga", 0.0003, 0.3323, 0.5341], ["N", 0.0, 0.5, 0.5223], ["N", 0.1667, 0.8333, 0.5223], ["N", 0.0, 0.0, 0.5223], ["N", 0.1667, 0.3333, 0.5223], ["N", 0.3333, 0.6667, 0.5223], ["N", 0.3333, 0.1667, 0.5223], ["N", 0.5, 0.5, 0.5223], ["N", 0.6667, 0.8333, 0.5223], ["N", 0.5, 0.0, 0.5223], ["N", 0.6667, 0.3333, 0.5223], ["N", 0.8333, 0.6667, 0.5223], ["N", 0.8333, 0.1667, 0.5223], ["Ga", 0.0, 0.5, 0.4811], ["Ga", 0.1667, 0.8333, 0.4811], ["Ga", 0.0, 0.0, 0.4811], ["Ga", 0.1667, 0.3333, 0.4811], ["Ga", 0.3333, 0.6667, 0.4811], ["Ga", 0.3333, 0.1667, 0.4811], ["Ga", 0.5, 0.5, 0.4811], ["Ga", 0.6667, 0.8333, 0.4811], ["Ga", 0.5, 0.0, 0.4811], ["Ga", 0.6667, 0.3333, 0.4811], ["Ga", 0.8333, 0.6667, 0.4811], ["Ga", 0.8333, 0.1667, 0.4811], ["N", 0.1667, 0.6667, 0.4676], ["N", 0.3333, 1.0, 0.4676], ["N", 0.1667, 0.1667, 0.4676], ["N", 0.3333, 0.5, 0.4676], ["N", 0.5, 0.8333, 0.4676], ["N", 0.5, 0.3333, 0.4676], ["N", 0.6667, 0.6667, 0.4676], ["N", 0.8333, 1.0, 0.4676], ["N", 0.6667, 0.1667, 0.4676], ["N", 0.8333, 0.5, 0.4676], ["N", 0.0, 0.8333, 0.4676], ["N", 1.0, 0.3333, 0.4676], ["Ga", 0.1667, 0.6667, 0.4265], ["Ga", 0.3333, 1.0, 0.4265], ["Ga", 0.1667, 0.1667, 0.4265], ["Ga", 0.3333, 0.5, 0.4265], ["Ga", 0.5, 0.8333, 0.4265], ["Ga", 0.5, 0.3333, 0.4265], ["Ga", 0.6667, 0.6667, 0.4265], ["Ga", 0.8333, 1.0, 0.4265], ["Ga", 0.6667, 0.1667, 0.4265], ["Ga", 0.8333, 0.5, 0.4265], ["Ga", 0.0, 0.8333, 0.4265], ["Ga", 1.0, 0.3333, 0.4265], ["N", 0.0, 0.5, 0.413], ["N", 0.1667, 0.8333, 0.413], ["N", 0.0, 0.0, 0.413], ["N", 0.1667, 0.3333, 0.413], ["N", 0.3333, 0.6667, 0.413], ["N", 0.3333, 0.1667, 0.413], ["N", 0.5, 0.5, 0.413], ["N", 0.6667, 0.8333, 0.413], ["N", 0.5, 0.0, 0.413], ["N", 0.6667, 0.3333, 0.413], ["N", 0.8333, 0.6667, 0.413], ["N", 0.8333, 0.1667, 0.413], ["Ga", 0.0, 0.5, 0.3718], ["Ga", 0.1667, 0.8333, 0.3718], ["Ga", 0.0, 0.0, 0.3718], ["Ga", 0.1667, 0.3333, 0.3718], ["Ga", 0.3333, 0.6667, 0.3718], ["Ga", 0.3333, 0.1667, 0.3718], ["Ga", 0.5, 0.5, 0.3718], ["Ga", 0.6667, 0.8333, 0.3718], ["Ga", 0.5, 0.0, 0.3718], ["Ga", 0.6667, 0.3333, 0.3718], ["Ga", 0.8333, 0.6667, 0.3718], ["Ga", 0.8333, 0.1667, 0.3718], ["N", 0.1667, 0.6667, 0.3583], ["N", 0.3333, 1.0, 0.3583], ["N", 0.1667, 0.1667, 0.3583], ["N", 0.3333, 0.5, 0.3583], ["N", 0.5, 0.8333, 0.3583], ["N", 0.5, 0.3333, 0.3583], ["N", 0.6667, 0.6667, 0.3583], ["N", 0.8333, 1.0, 0.3583], ["N", 0.6667, 0.1667, 0.3583], ["N", 0.8333, 0.5, 0.3583], ["N", 0.0, 0.8333, 0.3583], ["N", 1.0, 0.3333, 0.3583], ["H", 0.3333, 1.0, 0.3369], ["H", 0.1667, 0.1667, 0.3369], ["H", 0.3333, 0.5, 0.3369], ["H", 0.5, 0.8333, 0.3369], ["H", 0.6667, 0.6667, 0.3369], ["H", 0.6667, 0.1667, 0.3369], ["H", 0.8333, 0.5, 0.3369], ["H", 0.0, 0.8333, 0.3369], ["H", 1.0, 0.3333, 0.3369], ["Ga", 0.9928, 0.5016, 0.9991], ["Ga", 0.1659, 0.8348, 0.0023], ["Ga", 0.0045, 0.9994, 0.9946], ["Ga", 0.1669, 0.3327, 0.0092], ["Ga", 0.3254, 0.662, 0.997], ["Ga", 0.3332, 0.1641, 0.0036], ["Ga", 0.4997, 0.5105, 0.9994], ["Ga", 0.6656, 0.8333, 0.0062], ["Ga", 0.4969, 0.9993, 0.9965], ["Ga", 0.6656, 0.3353, 0.9992], ["Ga", 0.8338, 0.6716, 0.998], ["Ga", 0.8275, 0.1642, 0.9979], ["N", 0.1638, 0.6645, 0.0135], ["N", 0.3352, 0.9981, 0.0152], ["N", 0.1624, 0.1632, 0.0139], ["N", 0.3307, 0.5032, 0.0143], ["N", 0.4949, 0.8294, 0.0116], ["N", 0.4991, 0.3397, 0.0127], ["N", 0.6667, 0.6684, 0.0144], ["N", 0.8364, 0.001, 0.0113], ["N", 0.6638, 0.1657, 0.0123], ["N", 0.8296, 0.5013, 0.014], ["N", 0.9998, 0.838, 0.013], ["N", 0.9969, 0.3322, 0.0123], ["Ga", 0.1663, 0.666, 0.0544], ["Ga", 0.3341, 0.9988, 0.0554], ["Ga", 0.1654, 0.1632, 0.0557], ["Ga", 0.3358, 0.5033, 0.0557], ["Ga", 0.4974, 0.8332, 0.0543], ["Ga", 0.5013, 0.335, 0.0543], ["Ga", 0.6676, 0.6656, 0.0554], ["Ga", 0.8362, 0.0019, 0.0542], ["Ga", 0.6655, 0.1664, 0.0537], ["Ga", 0.8327, 0.5004, 0.0544], ["Ga", 0.9993, 0.8337, 0.0541], ["Ga", 0.9969, 0.3337, 0.0551], ["N", 0.0, 0.5, 0.0681], ["N", 0.1667, 0.8333, 0.0681], ["N", 0.0, 0.0, 0.0681], ["N", 0.1667, 0.3333, 0.0681], ["N", 0.3333, 0.6667, 0.0681], ["N", 0.3333, 0.1667, 0.0681], ["N", 0.5, 0.5, 0.0681], ["N", 0.6667, 0.8333, 0.0681], ["N", 0.5, 0.0, 0.0681], ["N", 0.6667, 0.3333, 0.0681], ["N", 0.8333, 0.6667, 0.0681], ["N", 0.8333, 0.1667, 0.0681], ["Ga", 0.0, 0.5, 0.1093], ["Ga", 0.1667, 0.8333, 0.1093], ["Ga", 0.0, 0.0, 0.1093], ["Ga", 0.1667, 0.3333, 0.1093], ["Ga", 0.3333, 0.6667, 0.1093], ["Ga", 0.3333, 0.1667, 0.1093], ["Ga", 0.5, 0.5, 0.1093], ["Ga", 0.6667, 0.8333, 0.1093], ["Ga", 0.5, 0.0, 0.1093], ["Ga", 0.6667, 0.3333, 0.1093], ["Ga", 0.8333, 0.6667, 0.1093], ["Ga", 0.8333, 0.1667, 0.1093], ["N", 0.1667, 0.6667, 0.1228], ["N", 0.3333, 1.0, 0.1228], ["N", 0.1667, 0.1667, 0.1228], ["N", 0.3333, 0.5, 0.1228], ["N", 0.5, 0.8333, 0.1228], ["N", 0.5, 0.3333, 0.1228], ["N", 0.6667, 0.6667, 0.1228], ["N", 0.8333, 1.0, 0.1228], ["N", 0.6667, 0.1667, 0.1228], ["N", 0.8333, 0.5, 0.1228], ["N", 0.0, 0.8333, 0.1228], ["N", 1.0, 0.3333, 0.1228], ["Ga", 0.1667, 0.6667, 0.164], ["Ga", 0.3333, 1.0, 0.164], ["Ga", 0.1667, 0.1667, 0.164], ["Ga", 0.3333, 0.5, 0.164], ["Ga", 0.5, 0.8333, 0.164], ["Ga", 0.5, 0.3333, 0.164], ["Ga", 0.6667, 0.6667, 0.164], ["Ga", 0.8333, 1.0, 0.164], ["Ga", 0.6667, 0.1667, 0.164], ["Ga", 0.8333, 0.5, 0.164], ["Ga", 0.0, 0.8333, 0.164], ["Ga", 1.0, 0.3333, 0.164], ["N", 0.0, 0.5, 0.1774], ["N", 0.1667, 0.8333, 0.1774], ["N", 0.0, 0.0, 0.1774], ["N", 0.1667, 0.3333, 0.1774], ["N", 0.3333, 0.6667, 0.1774], ["N", 0.3333, 0.1667, 0.1774], ["N", 0.5, 0.5, 0.1774], ["N", 0.6667, 0.8333, 0.1774], ["N", 0.5, 0.0, 0.1774], ["N", 0.6667, 0.3333, 0.1774], ["N", 0.8333, 0.6667, 0.1774], ["N", 0.8333, 0.1667, 0.1774], ["Ga", 0.0, 0.5, 0.2186], ["Ga", 0.1667, 0.8333, 0.2186], ["Ga", 0.0, 0.0, 0.2186], ["Ga", 0.1667, 0.3333, 0.2186], ["Ga", 0.3333, 0.6667, 0.2186], ["Ga", 0.3333, 0.1667, 0.2186], ["Ga", 0.5, 0.5, 0.2186], ["Ga", 0.6667, 0.8333, 0.2186], ["Ga", 0.5, 0.0, 0.2186], ["Ga", 0.6667, 0.3333, 0.2186], ["Ga", 0.8333, 0.6667, 0.2186], ["Ga", 0.8333, 0.1667, 0.2186], ["N", 0.1667, 0.6667, 0.2321], ["N", 0.3333, 1.0, 0.2321], ["N", 0.1667, 0.1667, 0.2321], ["N", 0.3333, 0.5, 0.2321], ["N", 0.5, 0.8333, 0.2321], ["N", 0.5, 0.3333, 0.2321], ["N", 0.6667, 0.6667, 0.2321], ["N", 0.8333, 1.0, 0.2321], ["N", 0.6667, 0.1667, 0.2321], ["N", 0.8333, 0.5, 0.2321], ["N", 0.0, 0.8333, 0.2321], ["N", 1.0, 0.3333, 0.2321], ["H", 0.3333, 1.0, 0.2535], ["H", 0.1667, 0.1667, 0.2535], ["H", 0.3333, 0.5, 0.2535], ["H", 0.5, 0.8333, 0.2535], ["H", 0.6667, 0.6667, 0.2535], ["H", 0.6667, 0.1667, 0.2535], ["H", 0.8333, 0.5, 0.2535], ["H", 0.0, 0.8333, 0.2535], ["H", 1.0, 0.3333, 0.2535], ["N", 0.7147, 0.5047, 0.8512], ["Al", 0.1462, 0.0946, 0.9265], ["Nd", 0.3232, 0.4476, 0.6629], ["O", 0.28, 0.6359, 0.9583], ["Al", 0.4215, 0.1358, 0.8845], ["O", 0.5931, 0.5755, 0.9048], ["O", 0.64, 0.0937, 0.7938], ["Nd", 0.8749, 0.2582, 0.7819], ["O", 0.0626, 0.7823, 0.72], ["N", 0.9884, 0.4705, 0.6252], ["O", 0.6577, 0.8669, 0.9218], ["O", 0.8988, 0.4821, 0.7641], ["O", 0.4817, 0.1828, 0.6813], ["Al", 0.7363, 0.46, 0.7517], ["Al", 0.1426, 0.6706, 0.9496], ["Nd", 0.9564, 0.3312, 0.8506], ["Al", 0.0154, 0.3296, 0.6385], ["O", 0.3385, 0.9472, 0.8231], ["Al", 0.3419, 0.865, 0.7921], ["Nd", 0.2728, 0.6703, 0.7331], ["N", 0.4991, 0.2726, 0.8027], ["Al", 0.3218, 0.9962, 0.9484], ["O", 0.7802, 0.3076, 0.8249], ["O", 0.8183, 0.5259, 0.9102], ["O", 0.642, 0.2699, 0.7495], ["O", 0.2719, 0.0908, 0.8603], ["O", 0.309, 0.3349, 0.7733], ["Al", 0.7803, 0.7154, 0.7855], ["O", 0.8017, 0.1294, 0.741], ["O", 0.4117, 0.9941, 0.7651], ["Al", 0.9747, 0.5415, 0.8965], ["Al", 0.6409, 0.34, 0.8323], ["Al", 0.4826, 0.422, 0.7875], ["O", 0.3426, 0.6763, 0.8741], ["O", 0.5399, 0.5343, 0.633], ["O", 0.838, 0.1679, 0.9591], ["N", 0.5313, 0.0403, 0.6333], ["N", 0.6455, 0.5444, 0.7674], ["N", 0.2993, 0.6539, 0.6353], ["Al", 0.5394, 0.1631, 0.7789], ["Al", 0.7047, 0.6806, 0.6441], ["Al", 0.1873, 0.0803, 0.6497], ["N", 0.2783, 0.0411, 0.9141], ["O", 0.1424, 0.2945, 0.8296], ["O", 0.475, 0.9985, 0.8864], ["Al", 0.9967, 0.7962, 0.6492], ["Nd", 0.5784, 0.0606, 0.72], ["Al", 0.5258, 0.7084, 0.7909], ["Nd", 0.2852, 0.5577, 0.8337], ["O", 0.2323, 0.2075, 0.6751], ["O", 0.1044, 0.4401, 0.7316], ["O", 0.6841, 0.8238, 0.6323], ["Nd", 0.5961, 0.6423, 0.722], ["N", 0.9261, 0.702, 0.804], ["O", 0.6718, 0.3552, 0.96], ["O", 0.0699, 0.4997, 0.8081], ["Nd", 0.6485, 0.0731, 0.9256], ["Nd", 0.9126, 0.3822, 0.7055], ["O", 0.22, 0.2812, 0.9296], ["O", 0.1194, 0.778, 0.626], ["Al", 0.3695, 0.2208, 0.7003], ["O", 0.1238, 0.6777, 0.913], ["O", 0.4532, 0.5427, 0.8082], ["O", 0.9763, 0.054, 0.7154], ["O", 0.8325, 0.0915, 0.8503], ["Nd", 0.044, 0.3291, 0.9403], ["O", 0.1816, 0.8349, 0.963], ["Al", 0.0144, 0.6065, 0.7902], ["Nd", 0.8383, 0.8092, 0.9221], ["Nd", 0.8615, 0.9997, 0.6742], ["Al", 0.823, 0.5138, 0.9489], ["O", 0.9638, 0.3764, 0.8994], ["N", 0.9841, 0.5082, 0.9592], ["O", 0.5239, 0.1817, 0.85], ["N", 0.8337, 0.7559, 0.674], ["O", 0.7453, 0.171, 0.6798], ["O", 0.8334, 0.6464, 0.6257], ["Al", 0.1245, 0.6335, 0.6427], ["Nd", 0.472, 0.8284, 0.6639], ["O", 0.4209, 0.3972, 0.7073], ["Nd", 0.0237, 0.0282, 0.8538], ["O", 0.8558, 0.1724, 0.6281], ["O", 0.4682, 0.6877, 0.7553], ["O", 0.1536, 0.3113, 0.6256], ["O", 0.3403, 0.1597, 0.6283], ["Al", 0.8923, 0.6501, 0.8433], ["N", 0.4805, 0.9899, 0.9572], ["N", 0.9797, 0.6065, 0.6698], ["O", 0.0088, 0.5897, 0.8605], ["O", 0.8437, 0.8413, 0.7543], ["O", 0.18, 0.7458, 0.7755], ["O", 0.021, 0.0112, 0.9559], ["O", 0.0331, 0.1632, 0.7742], ["O", 0.3945, 0.6327, 0.6947], ["Al", 0.8491, 0.497, 0.6408], ["O", 0.4777, 0.5405, 0.9623], ["O", 0.6975, 0.7983, 0.8017], ["O", 0.1953, 0.0851, 0.8065], ["N", 0.6829, 0.3285, 0.6336], ["O", 0.0102, 0.042, 0.9008], ["O", 0.7847, 0.5277, 0.7166], ["O", 0.3448, 0.8724, 0.7009], ["Al", 0.9122, 0.6764, 0.6986], ["Nd", 0.1665, 0.2628, 0.7317], ["Nd", 0.4582, 0.3483, 0.9398], ["Al", 0.2133, 0.9247, 0.7037], ["Al", 0.8205, 0.9754, 0.7357], ["Nd", 0.1005, 0.9341, 0.763], ["O", 0.5435, 0.3036, 0.8983], ["Al", 0.3548, 0.1183, 0.8265], ["Nd", 0.4539, 0.67, 0.9191], ["O", 0.9652, 0.8042, 0.8653], ["O", 0.4255, 0.7769, 0.8065], ["Nd", 0.2245, 0.8375, 0.8756], ["O", 0.1475, 0.9293, 0.6697], ["O", 0.3227, 0.1402, 0.9659], ["O", 0.0265, 0.9765, 0.6303], ["Al", 0.6618, 0.4798, 0.8875], ["Al", 0.1756, 0.2307, 0.7979], ["N", 0.6756, 0.894, 0.7073], ["Al", 0.7116, 0.1754, 0.6439], ["Al", 0.4957, 0.1841, 0.645], ["O", 0.0533, 0.3475, 0.6742], ["N", 0.8225, 0.6715, 0.9593], ["Nd", 0.6013, 0.0104, 0.8391], ["N", 0.2602, 0.0814, 0.7253]]}, "structure_after_r2scan": {"lattice_angstrom": [[9.567, 5.524, 0.0], [-9.567, 5.524, 0.0], [0.0, 0.0, 47.521]], "sites_fractional": [["Ga", 0.0008, 0.4948, 0.5869], ["Ga", 0.1649, 0.8263, 0.5891], ["Ga", 0.0039, 0.9969, 0.591], ["Ga", 0.1719, 0.3317, 0.5881], ["Ga", 0.3282, 0.6632, 0.5963], ["Ga", 0.3355, 0.1639, 0.5889], ["Ga", 0.5055, 0.504, 0.594], ["Ga", 0.6671, 0.8328, 0.5928], ["Ga", 0.5042, 0.0022, 0.5955], ["Ga", 0.6705, 0.3327, 0.5922], ["Ga", 0.8355, 0.6642, 0.5862], ["Ga", 0.838, 0.1651, 0.5884], ["N", 0.1697, 0.6634, 0.576], ["N", 0.3359, 0.9958, 0.578], ["N", 0.1685, 0.1618, 0.5765], ["N", 0.34, 0.5033, 0.5787], ["N", 0.4995, 0.8326, 0.5803], ["N", 0.5034, 0.3356, 0.5786], ["N", 0.6674, 0.6675, 0.5774], ["N", 0.836, 0.9962, 0.5781], ["N", 0.6696, 0.1657, 0.5775], ["N", 0.8317, 0.4957, 0.5754], ["N", 0.0015, 0.8329, 0.5758], ["N", 0.0031, 0.3279, 0.5748], ["Ga", 0.1685, 0.6666, 0.5356], ["Ga", 0.3346, 0.999, 0.5364], ["Ga", 0.1666, 0.1658, 0.5355], ["Ga", 0.3355, 0.5025, 0.537], ["Ga", 0.499, 0.8332, 0.538], ["Ga", 0.5013, 0.3351, 0.5367], ["Ga", 0.6652, 0.6668, 0.5361], ["Ga", 0.8333, 0.9986, 0.5362], ["Ga", 0.666, 0.1662, 0.5364], ["Ga", 0.8324, 0.4984, 0.5349], ["Ga", 0.0009, 0.8341, 0.5351], ["Ga", 0.0002, 0.3324, 0.5346], ["N", 0.0, 0.5, 0.5223], ["N", 0.1667, 0.8333, 0.5223], ["N", 0.0, 0.0, 0.5223], ["N", 0.1667, 0.3333, 0.5223], ["N", 0.3333, 0.6667, 0.5223], ["N", 0.3333, 0.1667, 0.5223], ["N", 0.5, 0.5, 0.5223], ["N", 0.6667, 0.8333, 0.5223], ["N", 0.5, 0.0, 0.5223], ["N", 0.6667, 0.3333, 0.5223], ["N", 0.8333, 0.6667, 0.5223], ["N", 0.8333, 0.1667, 0.5223], ["Ga", 0.0, 0.5, 0.4811], ["Ga", 0.1667, 0.8333, 0.4811], ["Ga", 0.0, 0.0, 0.4811], ["Ga", 0.1667, 0.3333, 0.4811], ["Ga", 0.3333, 0.6667, 0.4811], ["Ga", 0.3333, 0.1667, 0.4811], ["Ga", 0.5, 0.5, 0.4811], ["Ga", 0.6667, 0.8333, 0.4811], ["Ga", 0.5, 0.0, 0.4811], ["Ga", 0.6667, 0.3333, 0.4811], ["Ga", 0.8333, 0.6667, 0.4811], ["Ga", 0.8333, 0.1667, 0.4811], ["N", 0.1667, 0.6667, 0.4676], ["N", 0.3333, 1.0, 0.4676], ["N", 0.1667, 0.1667, 0.4676], ["N", 0.3333, 0.5, 0.4676], ["N", 0.5, 0.8333, 0.4676], ["N", 0.5, 0.3333, 0.4676], ["N", 0.6667, 0.6667, 0.4676], ["N", 0.8333, 1.0, 0.4676], ["N", 0.6667, 0.1667, 0.4676], ["N", 0.8333, 0.5, 0.4676], ["N", 0.0, 0.8333, 0.4676], ["N", 1.0, 0.3333, 0.4676], ["Ga", 0.1667, 0.6667, 0.4265], ["Ga", 0.3333, 1.0, 0.4265], ["Ga", 0.1667, 0.1667, 0.4265], ["Ga", 0.3333, 0.5, 0.4265], ["Ga", 0.5, 0.8333, 0.4265], ["Ga", 0.5, 0.3333, 0.4265], ["Ga", 0.6667, 0.6667, 0.4265], ["Ga", 0.8333, 1.0, 0.4265], ["Ga", 0.6667, 0.1667, 0.4265], ["Ga", 0.8333, 0.5, 0.4265], ["Ga", 0.0, 0.8333, 0.4265], ["Ga", 1.0, 0.3333, 0.4265], ["N", 0.0, 0.5, 0.413], ["N", 0.1667, 0.8333, 0.413], ["N", 0.0, 0.0, 0.413], ["N", 0.1667, 0.3333, 0.413], ["N", 0.3333, 0.6667, 0.413], ["N", 0.3333, 0.1667, 0.413], ["N", 0.5, 0.5, 0.413], ["N", 0.6667, 0.8333, 0.413], ["N", 0.5, 0.0, 0.413], ["N", 0.6667, 0.3333, 0.413], ["N", 0.8333, 0.6667, 0.413], ["N", 0.8333, 0.1667, 0.413], ["Ga", 0.0, 0.5, 0.3718], ["Ga", 0.1667, 0.8333, 0.3718], ["Ga", 0.0, 0.0, 0.3718], ["Ga", 0.1667, 0.3333, 0.3718], ["Ga", 0.3333, 0.6667, 0.3718], ["Ga", 0.3333, 0.1667, 0.3718], ["Ga", 0.5, 0.5, 0.3718], ["Ga", 0.6667, 0.8333, 0.3718], ["Ga", 0.5, 0.0, 0.3718], ["Ga", 0.6667, 0.3333, 0.3718], ["Ga", 0.8333, 0.6667, 0.3718], ["Ga", 0.8333, 0.1667, 0.3718], ["N", 0.1667, 0.6667, 0.3583], ["N", 0.3333, 1.0, 0.3583], ["N", 0.1667, 0.1667, 0.3583], ["N", 0.3333, 0.5, 0.3583], ["N", 0.5, 0.8333, 0.3583], ["N", 0.5, 0.3333, 0.3583], ["N", 0.6667, 0.6667, 0.3583], ["N", 0.8333, 1.0, 0.3583], ["N", 0.6667, 0.1667, 0.3583], ["N", 0.8333, 0.5, 0.3583], ["N", 0.0, 0.8333, 0.3583], ["N", 1.0, 0.3333, 0.3583], ["H", 0.3333, 1.0, 0.3369], ["H", 0.1667, 0.1667, 0.3369], ["H", 0.3333, 0.5, 0.3369], ["H", 0.5, 0.8333, 0.3369], ["H", 0.6667, 0.6667, 0.3369], ["H", 0.6667, 0.1667, 0.3369], ["H", 0.8333, 0.5, 0.3369], ["H", 0.0, 0.8333, 0.3369], ["H", 1.0, 0.3333, 0.3369], ["Ga", 0.993, 0.5039, 0.998], ["Ga", 0.1657, 0.8364, 0.002], ["Ga", 0.0029, 0.9995, 0.995], ["Ga", 0.1667, 0.334, 0.0074], ["Ga", 0.3248, 0.6637, 0.9965], ["Ga", 0.3329, 0.1659, 0.0037], ["Ga", 0.4987, 0.5097, 0.9991], ["Ga", 0.6647, 0.8336, 0.0051], ["Ga", 0.4961, 0.0022, 0.996], ["Ga", 0.6651, 0.3384, 0.9986], ["Ga", 0.8339, 0.6742, 0.9977], ["Ga", 0.8268, 0.166, 0.9966], ["N", 0.1637, 0.666, 0.0133], ["N", 0.3344, 0.9994, 0.0152], ["N", 0.1617, 0.1648, 0.0139], ["N", 0.3299, 0.5046, 0.014], ["N", 0.4946, 0.8312, 0.0113], ["N", 0.4991, 0.3406, 0.0132], ["N", 0.6654, 0.669, 0.0143], ["N", 0.8348, 0.0025, 0.0111], ["N", 0.6644, 0.1686, 0.0119], ["N", 0.8302, 0.503, 0.0137], ["N", 0.0002, 0.8393, 0.0134], ["N", 0.9963, 0.3334, 0.0116], ["Ga", 0.1661, 0.6662, 0.054], ["Ga", 0.334, 0.9989, 0.0551], ["Ga", 0.1652, 0.164, 0.0552], ["Ga", 0.3351, 0.503, 0.0551], ["Ga", 0.4973, 0.8333, 0.0538], ["Ga", 0.5015, 0.3353, 0.0542], ["Ga", 0.6674, 0.6658, 0.055], ["Ga", 0.8357, 0.002, 0.0537], ["Ga", 0.6656, 0.1669, 0.0532], ["Ga", 0.8328, 0.5007, 0.0539], ["Ga", 0.9995, 0.8339, 0.054], ["Ga", 0.9971, 0.3338, 0.0543], ["N", 0.0, 0.5, 0.0681], ["N", 0.1667, 0.8333, 0.0681], ["N", 0.0, 0.0, 0.0681], ["N", 0.1667, 0.3333, 0.0681], ["N", 0.3333, 0.6667, 0.0681], ["N", 0.3333, 0.1667, 0.0681], ["N", 0.5, 0.5, 0.0681], ["N", 0.6667, 0.8333, 0.0681], ["N", 0.5, 0.0, 0.0681], ["N", 0.6667, 0.3333, 0.0681], ["N", 0.8333, 0.6667, 0.0681], ["N", 0.8333, 0.1667, 0.0681], ["Ga", 0.0, 0.5, 0.1093], ["Ga", 0.1667, 0.8333, 0.1093], ["Ga", 0.0, 0.0, 0.1093], ["Ga", 0.1667, 0.3333, 0.1093], ["Ga", 0.3333, 0.6667, 0.1093], ["Ga", 0.3333, 0.1667, 0.1093], ["Ga", 0.5, 0.5, 0.1093], ["Ga", 0.6667, 0.8333, 0.1093], ["Ga", 0.5, 0.0, 0.1093], ["Ga", 0.6667, 0.3333, 0.1093], ["Ga", 0.8333, 0.6667, 0.1093], ["Ga", 0.8333, 0.1667, 0.1093], ["N", 0.1667, 0.6667, 0.1228], ["N", 0.3333, 1.0, 0.1228], ["N", 0.1667, 0.1667, 0.1228], ["N", 0.3333, 0.5, 0.1228], ["N", 0.5, 0.8333, 0.1228], ["N", 0.5, 0.3333, 0.1228], ["N", 0.6667, 0.6667, 0.1228], ["N", 0.8333, 1.0, 0.1228], ["N", 0.6667, 0.1667, 0.1228], ["N", 0.8333, 0.5, 0.1228], ["N", 0.0, 0.8333, 0.1228], ["N", 1.0, 0.3333, 0.1228], ["Ga", 0.1667, 0.6667, 0.164], ["Ga", 0.3333, 1.0, 0.164], ["Ga", 0.1667, 0.1667, 0.164], ["Ga", 0.3333, 0.5, 0.164], ["Ga", 0.5, 0.8333, 0.164], ["Ga", 0.5, 0.3333, 0.164], ["Ga", 0.6667, 0.6667, 0.164], ["Ga", 0.8333, 1.0, 0.164], ["Ga", 0.6667, 0.1667, 0.164], ["Ga", 0.8333, 0.5, 0.164], ["Ga", 0.0, 0.8333, 0.164], ["Ga", 1.0, 0.3333, 0.164], ["N", 0.0, 0.5, 0.1774], ["N", 0.1667, 0.8333, 0.1774], ["N", 0.0, 0.0, 0.1774], ["N", 0.1667, 0.3333, 0.1774], ["N", 0.3333, 0.6667, 0.1774], ["N", 0.3333, 0.1667, 0.1774], ["N", 0.5, 0.5, 0.1774], ["N", 0.6667, 0.8333, 0.1774], ["N", 0.5, 0.0, 0.1774], ["N", 0.6667, 0.3333, 0.1774], ["N", 0.8333, 0.6667, 0.1774], ["N", 0.8333, 0.1667, 0.1774], ["Ga", 0.0, 0.5, 0.2186], ["Ga", 0.1667, 0.8333, 0.2186], ["Ga", 0.0, 0.0, 0.2186], ["Ga", 0.1667, 0.3333, 0.2186], ["Ga", 0.3333, 0.6667, 0.2186], ["Ga", 0.3333, 0.1667, 0.2186], ["Ga", 0.5, 0.5, 0.2186], ["Ga", 0.6667, 0.8333, 0.2186], ["Ga", 0.5, 0.0, 0.2186], ["Ga", 0.6667, 0.3333, 0.2186], ["Ga", 0.8333, 0.6667, 0.2186], ["Ga", 0.8333, 0.1667, 0.2186], ["N", 0.1667, 0.6667, 0.2321], ["N", 0.3333, 1.0, 0.2321], ["N", 0.1667, 0.1667, 0.2321], ["N", 0.3333, 0.5, 0.2321], ["N", 0.5, 0.8333, 0.2321], ["N", 0.5, 0.3333, 0.2321], ["N", 0.6667, 0.6667, 0.2321], ["N", 0.8333, 1.0, 0.2321], ["N", 0.6667, 0.1667, 0.2321], ["N", 0.8333, 0.5, 0.2321], ["N", 0.0, 0.8333, 0.2321], ["N", 1.0, 0.3333, 0.2321], ["H", 0.3333, 1.0, 0.2535], ["H", 0.1667, 0.1667, 0.2535], ["H", 0.3333, 0.5, 0.2535], ["H", 0.5, 0.8333, 0.2535], ["H", 0.6667, 0.6667, 0.2535], ["H", 0.6667, 0.1667, 0.2535], ["H", 0.8333, 0.5, 0.2535], ["H", 0.0, 0.8333, 0.2535], ["H", 1.0, 0.3333, 0.2535], ["N", 0.7137, 0.5105, 0.8507], ["Al", 0.1362, 0.0995, 0.9274], ["Nd", 0.3144, 0.4544, 0.6649], ["O", 0.2801, 0.6403, 0.9577], ["Al", 0.4155, 0.144, 0.8847], ["O", 0.6022, 0.5834, 0.9065], ["O", 0.603, 0.0848, 0.7927], ["Nd", 0.8419, 0.2483, 0.7812], ["O", 0.0616, 0.7852, 0.721], ["N", 0.9844, 0.4731, 0.6258], ["O", 0.6498, 0.8612, 0.9243], ["O", 0.8795, 0.4702, 0.7642], ["O", 0.4749, 0.192, 0.6824], ["Al", 0.7203, 0.4571, 0.7508], ["Al", 0.1441, 0.6771, 0.948], ["Nd", 0.9453, 0.345, 0.8487], ["Al", 0.0166, 0.3354, 0.6391], ["O", 0.3105, 0.9447, 0.8265], ["Al", 0.3297, 0.8662, 0.796], ["Nd", 0.2712, 0.6826, 0.7341], ["N", 0.4812, 0.2786, 0.803], ["Al", 0.319, 0.0014, 0.9478], ["O", 0.7523, 0.2916, 0.8252], ["O", 0.8215, 0.5362, 0.9094], ["O", 0.617, 0.2666, 0.7491], ["O", 0.2569, 0.1022, 0.8614], ["O", 0.2916, 0.341, 0.7743], ["Al", 0.7708, 0.7198, 0.7825], ["O", 0.7688, 0.1155, 0.7418], ["O", 0.3622, 0.9959, 0.7698], ["Al", 0.9787, 0.5574, 0.8947], ["Al", 0.6262, 0.3452, 0.8316], ["Al", 0.4683, 0.4283, 0.7871], ["O", 0.3303, 0.6208, 0.8781], ["O", 0.5337, 0.537, 0.634], ["O", 0.8327, 0.1721, 0.9578], ["N", 0.5322, 0.0442, 0.6352], ["N", 0.6315, 0.5442, 0.7663], ["N", 0.2968, 0.6533, 0.6362], ["Al", 0.5106, 0.1637, 0.7784], ["Al", 0.7013, 0.6831, 0.6446], ["Al", 0.1842, 0.0854, 0.65], ["N", 0.271, 0.05, 0.9144], ["O", 0.1297, 0.2993, 0.8314], ["O", 0.4714, 0.009, 0.8864], ["Al", 0.9958, 0.7996, 0.6499], ["Nd", 0.5765, 0.0823, 0.7164], ["Al", 0.521, 0.722, 0.7928], ["Nd", 0.2781, 0.5555, 0.8343], ["O", 0.2288, 0.215, 0.6747], ["O", 0.1072, 0.4542, 0.7316], ["O", 0.6819, 0.8261, 0.6324], ["Nd", 0.5807, 0.649, 0.7236], ["N", 0.9173, 0.7043, 0.8011], ["O", 0.6678, 0.3674, 0.96], ["O", 0.0483, 0.4916, 0.8091], ["Nd", 0.6387, 0.0595, 0.9247], ["Nd", 0.9211, 0.4029, 0.7053], ["O", 0.2107, 0.2857, 0.9328], ["O", 0.1169, 0.7798, 0.6265], ["Al", 0.3583, 0.2281, 0.7011], ["O", 0.1237, 0.6945, 0.9119], ["O", 0.447, 0.5517, 0.8084], ["O", 0.958, 0.0732, 0.7135], ["O", 0.8246, 0.1031, 0.8517], ["Nd", 0.0309, 0.3333, 0.9367], ["O", 0.1827, 0.8391, 0.963], ["Al", 0.0007, 0.5996, 0.7894], ["Nd", 0.8285, 0.8111, 0.9221], ["Nd", 0.8525, 0.9973, 0.6724], ["Al", 0.8216, 0.522, 0.9479], ["O", 0.9652, 0.3913, 0.8967], ["N", 0.9841, 0.5137, 0.9582], ["O", 0.5051, 0.1889, 0.8498], ["N", 0.8322, 0.7612, 0.6742], ["O", 0.751, 0.1981, 0.6807], ["O", 0.8295, 0.6485, 0.6261], ["Al", 0.1228, 0.6355, 0.6434], ["Nd", 0.4679, 0.8291, 0.6667], ["O", 0.406, 0.4035, 0.7086], ["Nd", 0.0105, 0.0488, 0.855], ["O", 0.8555, 0.1756, 0.6294], ["O", 0.4631, 0.7056, 0.7571], ["O", 0.1528, 0.3145, 0.6262], ["O", 0.3375, 0.1584, 0.6286], ["Al", 0.8857, 0.6626, 0.841], ["N", 0.4787, 0.9988, 0.9572], ["N", 0.9775, 0.6125, 0.6704], ["O", 0.0105, 0.6126, 0.8592], ["O", 0.8133, 0.8342, 0.7497], ["O", 0.1737, 0.7389, 0.7773], ["O", 0.0155, 0.0083, 0.9566], ["O", 0.0146, 0.1821, 0.7752], ["O", 0.3848, 0.6375, 0.6964], ["Al", 0.8456, 0.5007, 0.6415], ["O", 0.4737, 0.5336, 0.9622], ["O", 0.6953, 0.8027, 0.8011], ["O", 0.1748, 0.09, 0.8072], ["N", 0.6791, 0.3324, 0.6337], ["O", 0.9985, 0.0475, 0.9023], ["O", 0.7836, 0.5279, 0.7164], ["O", 0.3451, 0.8848, 0.7023], ["Al", 0.9081, 0.6828, 0.6996], ["Nd", 0.1517, 0.2662, 0.7332], ["Nd", 0.4521, 0.3444, 0.9391], ["Al", 0.2085, 0.9325, 0.7047], ["Al", 0.8005, 0.9756, 0.7327], ["Nd", 0.1169, 0.9343, 0.7657], ["O", 0.5397, 0.3121, 0.8982], ["Al", 0.3365, 0.1246, 0.8272], ["Nd", 0.4473, 0.6554, 0.9196], ["O", 0.96, 0.8211, 0.8625], ["O", 0.4209, 0.7867, 0.8107], ["Nd", 0.1957, 0.8606, 0.8742], ["O", 0.1446, 0.9347, 0.6703], ["O", 0.3249, 0.1459, 0.9662], ["O", 0.0239, 0.9792, 0.6305], ["Al", 0.6632, 0.4871, 0.8874], ["Al", 0.1563, 0.2374, 0.7984], ["N", 0.6604, 0.8988, 0.7025], ["Al", 0.7121, 0.1839, 0.6447], ["Al", 0.4929, 0.1879, 0.6461], ["O", 0.0644, 0.3705, 0.6741], ["N", 0.8269, 0.6809, 0.9594], ["Nd", 0.5951, 0.035, 0.84], ["N", 0.2485, 0.0881, 0.7259]]}, "definitions": "The barrier for holes is the channel's valence edge less the insulator's, and that for electrons is the insulator's conduction edge less the channel's. By our own rule, the glass's valence edge passes over one filled level for every 20 anions, which in oxides usually puts it 0.2 to 0.7 eV under the highest, and with nitrogen can put it further. Its conduction edge passes over up to as many empty levels that are spread over fewer than ten atoms.", "run_times": ["r²SCAN and HSE06 on the channel's crystal in our DFT code (4 atoms): 11 s on 16 vCPUs (Intel Xeon).", "melt, quench and vibrations of the glass with PET-MAD, 6 runs (111 atoms): 2,066 to 3,667 s each on 4 vCPUs (AMD EPYC).", "r²SCAN relaxation of the glass in our DFT code, 6 runs (111 atoms): 195 to 579 s each on 16 vCPUs (AMD EPYC, Intel Xeon).", "levels of the glass in our DFT code, once with HSE06 and twice with dielectric-dependent PBE0, 6 runs (111 atoms): 138 to 622 s each on 16 vCPUs (AMD EPYC, Intel Xeon).", "melt and quench of the insulator on the channel with PET-MAD, 10 runs (294 atoms): 1,301 to 6,378 s each on 16 vCPUs (AMD EPYC).", "r²SCAN relaxation of the stack in our DFT code, 10 runs (384 atoms): 486 to 2,043 s each on 16 vCPUs (AMD EPYC, Intel Xeon)."]}